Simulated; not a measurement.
{"formula": "Li6HgI8", "space_group": "Fm-3m", "property": "refractive index and optical absorption", "method": {"name": "r²SCAN+rVV10 by independent particles, moved to HSE06's gap, without excitons, local fields, phonons or spin–orbit coupling", "program": "dft", "known_error": "In our tests on 54 crystals with direct gaps over 1.2 eV, it missed the refractive index measured below the gap by 3% on average, while Abbe numbers were about a quarter too high, and absorption near the edge was often only half the measured."}, "notes": ["If p, d or f levels of Hg and I form a band edge, spin–orbit coupling mixes them, which can brighten a weak or forbidden transition, though not one that parity forbids.", "The onsets share the error of HSE06's gap. In our tests on 150 semiconductors to which it gave 1 to 4 eV, HSE06 missed the measured gap by 0.3 eV on average, and was up to about 1 eV too narrow in ionic ones.", "The remaining notes are on the crystal's structure and ground state.", "The gap of a halide in r²SCAN+rVV10 is typically 25 to 35% too narrow, by our tests.", "With spin–orbit coupling a gap in r²SCAN+rVV10 is usually too narrow, so it needn't be nearer the real one than the gap without."], "caution": "Some of these results are doubtful; see the notes after them.", "values": {"refractive_index_at_long_wavelengths": 2.14, "electronic_permittivity": 4.57, "refractive_index_at_589_nm": 2.28, "abbe_number": null, "onset_of_direct_absorption_at_1_per_μm_eV": 2.27, "onset_above_band_gap_eV": 0.39, "onset_of_direct_absorption_at_10_per_μm_eV": 3.61, "direct_absorption_at_589_nm_per_μm": 0.082, "efficiency_of_an_ideal_solar_cell_0.5_μm_thick_by_direct_absorption_percent": 13.7}, "structure": {"cell": {"a": 11.969}, "sites": [["Li", "24d", 0, 0.25, 0.25], ["Hg", "4a", 0, 0, 0], ["I", "8c", 0.25, 0.25, 0.25], ["I", "24e", 0.252, 0, 0]], "relaxed_in": "r²SCAN+rVV10", "starting_structure": "a calculated one from the Open Quantum Materials Database"}, "ground_state": {"method": "r²SCAN+rVV10", "program": "dft", "energy_above_hull_meV_per_atom": 13, "magnetic_order": "none"}, "notes_on_the_results": {"notes": ["Every transition is moved up by 0.56 eV, which makes the least direct gap 1.87 eV, as in HSE06. That is also its band gap.", "The transition across r²SCAN+rVV10's least direct gap, at Γ, is forbidden or nearly so: its Kane energy 2|p|²/m is under 0.01 eV. The first transition at that point whose mean Kane energy is 1 eV or more lies 0.36 eV higher.", "Direct absorption that is under 1 per μm, but can still matter in a thick piece, begins at the least direct gap of 1.87 eV.", "Up to 9 eV, the mean ε₂, smoothed by 0.1 eV, has peaks of 4.0 at 4.0 eV and 12 at 7.2 eV.", "Light of 589 nm lies above the direct gap, so the index there is the real part of a complex one, which we haven't tested and which can change fast with the wavelength. The index rises by 0.0926 from 656 to 486 nm, for an Abbe number of 13.9, which doesn't count, since the crystal absorbs at or near those wavelengths.", "Sunlight (AM1.5G) offers 17.6 mA/cm² above the band gap of 1.87 eV, of which a film 500 nm thick on a mirror, with no reflection at its front, absorbs 9.6. With only the radiative loss of a perfect absorber with that gap, a film's efficiency would be 13.7%.", "Spin–orbit coupling, which is left out, narrows the least direct gap by 0.13 eV, and may move the onsets by as much."]}, "run_times": {"this_property": ["HSE06 single point (15 atoms, 4×4×4 k-mesh): 62 s on 16 vCPUs (Intel Xeon).", "r²SCAN+rVV10 single point with independent-particle optics (15 atoms, 4×4×4 k-mesh, 163 bands, k·p interpolation between the k-points): 1.9 min on 4 vCPUs (Intel Xeon).", "r²SCAN+rVV10 single point with independent-particle optics (15 atoms, 4×4×4 k-mesh, 1 k-point for the optics, 24 empty bands): 52 s on 4 vCPUs (Intel Xeon).", "Together these used 27 vCPU-minutes."]}}